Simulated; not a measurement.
{"formula": "V3SeBr7", "space_group": "Cm", "property": "orbital make-up of the electronic states", "method": {"name": "r²SCAN+U+rVV10 (U = 1 eV on V), with Löwdin's projections of the states", "program": "our DFT code", "known_error": "In our tests on eleven compounds of Cr to Ni, VASP's U, which acts on other orbitals than our DFT code's, gave the d states 1 to 9 points more of the valence edge, in one made the lowest empty state another band's, and moved the d states' centre up by up to 0.4 eV and the anion's p down by up to 0.6 in the five where those were compared, while another choice of orbitals often changes a share by 10 to 60% of itself."}, "notes": ["Our DFT code projects the states on free atoms' orbitals, made orthogonal by Löwdin's method, and our own script averages over energy, so counts and shares are approximate.", "A shell's centre is the mean energy of the middle 80% of its filled states, over all its element's atoms, and its marks are the means around their 10% and 90% points. Its count includes its share of the bonds, so a formally empty shell has one too.", "Energies are from the valence-band top, and states are counted down to −17 eV. A shell may have gaps between its marks, so its centre is a mean and needn't be a level. Weight in a distant band can pull a mark far out, and the centre too.", "The U lowers the filled states of the shell that it acts on and raises the empty ones, so these figures depend on its size.", "The shares of the highest filled and the lowest empty state are means over any states that are degenerate with them. Those within 0.3 eV can differ, since a flatter band nearby can outweigh that state.", "The rest of the states lies in shells that aren't named, such as most elements' outer s, or in no orbital, as between the atoms. Most metals' empty p shells aren't projected on, so their neighbours' counts and shares take in part of that weight.", "These states are calculated without spin–orbit coupling, which would split Br 4p and Se 4p.", "The remaining notes are on the crystal's structure and ground state.", "In our tests on five chlorides and bromides, the gap in r²SCAN with a U was up to 1.5 eV too narrow.", "r²SCAN+U+rVV10 can choose the wrong magnetic order, or give one to a crystal that really has none.", "With a U, an order of the d orbitals can distort a crystal far more than it really does."], "caution": "The crystal's structure or ground state is in some doubt; see the notes after the results.", "values": {"filled_shells": {"V 3d": {"electrons_per_atom": 3.5, "centre_eV": -1.85, "lower_mark_eV": -4.2, "upper_mark_eV": -0.3}, "Se 4p": {"electrons_per_atom": 4.6, "centre_eV": -1.82, "lower_mark_eV": -3.9, "upper_mark_eV": -0.5}, "Br 4p": {"electrons_per_atom": 5.4, "centre_eV": -2.67, "lower_mark_eV": -4.3, "upper_mark_eV": -0.9}}, "shares_within_0.3_eV_of_the_valence_band_top_percent": {"V 3d": 50, "Br 4p": 33, "Se 4p": 15, "the rest": 2}, "shares_within_0.3_eV_of_the_conduction_band_bottom_percent": {"V 3d": 86, "Br 4p": 10, "Se 4p": 3, "the rest": 1}, "shares_of_the_highest_filled_state_percent": {"V 3d": 48, "Br 4p": 30, "Se 4p": 20, "the rest": 2}, "shares_of_the_lowest_empty_state_percent": {"V 3d": 82, "Br 4p": 12, "Se 4p": 5, "the rest": 2}, "other_spins_edge_below_the_valence_band_top_eV": 0.48, "other_spins_edge_above_the_conduction_band_bottom_eV": 1.12, "top_and_bottom_have_opposite_spins": false}, "structure": {"cell": {"a": 12.929, "b": 7.296, "c": 6.07, "beta": 90.46}, "sites": [["V", "2a", 0, 0, 0], ["V", "4b", 0.2462, 0.239, 0.9969], ["Se", "2a", 0.163, 0, 0.7663], ["Br", "2a", 0.3271, 0, 0.249], ["Br", "2a", 0.6674, 0, 0.7711], ["Br", "2a", 0.8305, 0, 0.2482], ["Br", "4b", 0.083, 0.2431, 0.2396], ["Br", "4b", 0.4129, 0.2541, 0.7712]], "relaxed_in": "r²SCAN+U+rVV10 (U = 1 eV on V)", "starting_structure": "a calculated one, made by putting other elements into a structure from the Materials Project or the Crystallography Open Database and relaxing it with the learned potential PET-OMat"}, "ground_state": {"method": "r²SCAN+U+rVV10", "program": "our DFT code", "energy_above_hull_meV_per_atom": 57, "magnetic_order": "ferromagnetic", "kind_of_order_is_decided_in_this_method": false}, "notes_on_the_results": {"notes": ["The remaining notes are on the crystal's structure and ground state.", "The crystal's relaxation began in space group P3m1 with 11 atoms in the primitive cell, and didn't keep that symmetry.", "The magnetic order is undecided, since an order that lay near or below parallel spins in rougher runs has no final run on this structure.", "The electrons with a U may settle in several states, and this is the lowest that a search found in this cell."]}, "run_times": {"this_property": ["Our DFT code, r²SCAN+U+rVV10 single point with density of states (22 atoms, 60 k-points, 360-point k-mesh for the density of states, spin-polarised): 4.4 min on 16 vCPUs (AMD EPYC)."]}}